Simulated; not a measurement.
{"formula": "Rb2NiAuO4", "space_group": "Cm", "property": "refractive index and optical absorption", "method": {"name": "r²SCAN+U by independent particles, moved to HSE06's gap, without excitons, local fields, phonons or spin–orbit coupling", "program": "dft", "known_error": "We have no test on magnets, and in our tests on 54 other crystals with direct gaps over 1.2 eV, it missed the refractive index measured below the gap by 3% on average."}, "notes": ["In a magnet one shift for all transitions is crude, and those within an ion's own shell, which colour many such crystals, are missing. If p, d or f levels of Au form a band edge, spin–orbit coupling mixes them, which can brighten a weak or forbidden transition, though not one that parity forbids, and can shrink the spread between polarisations.", "The onsets share the error of HSE06's gap. In our tests on 44 magnetic insulators of 3d metals, HSE06 missed the measured gap, mostly an edge of absorption, by 0.7 eV on average, and was usually too wide.", "The remaining notes are on the crystal's structure and ground state.", "The crystal's structure is within 0.1 Å of space group Amm2.", "In our tests on oxides, the gap in r²SCAN with a U missed measured ones by 0.5 eV on average, and was about as often too wide as too narrow.", "r²SCAN+U can choose the wrong magnetic order, or give one to a crystal that really has none.", "With a U, an order of the d orbitals can distort a crystal far more than it really does."], "caution": "Some of these results are doubtful; see the notes after them.", "structure": {"cell": {"a": 12.098, "b": 4.752, "c": 5.748, "beta": 90.17}, "sites": [["Rb", "2a", 0, 0, 0], ["Rb", "2a", 0.3933, 0, 0.5002], ["Ni", "2a", 0.6966, 0, 0.5052], ["Au", "2a", 0.7009, 0, 0.0054], ["O", "2a", 0.592, 0, 0.7428], ["O", "2a", 0.5967, 0, 0.2737], ["O", "2a", 0.8003, 0, 0.7287], ["O", "2a", 0.8053, 0, 0.2762]], "relaxed_in": "r²SCAN+U (U = 2.4 eV on Ni)", "starting_structure": "a calculated one from the Open Quantum Materials Database"}, "values": {"refractive_index_at_long_wavelengths": 1.86, "electronic_permittivity": 3.47, "refractive_index_at_589_nm": 1.94, "refractive_index_at_589_nm_by_polarisation": {"along b": 1.6, "at 9° from a": 1.94, "nearly perpendicular to the ab plane": 2.23}, "birefringence_at_long_wavelengths": 0.523, "birefringence_at_589_nm": 0.635, "abbe_number": null, "onset_of_direct_absorption_at_1_per_μm_eV": 3.17, "onset_above_band_gap_eV": 0.5, "onset_of_direct_absorption_at_10_per_μm_eV": 3.43, "direct_absorption_at_589_nm_per_μm": 0, "efficiency_of_an_ideal_solar_cell_0.5_μm_thick_by_direct_absorption_percent": 4.1}, "ground_state": {"method": "r²SCAN+U", "program": "dft", "energy_above_hull_meV_per_atom": 7, "magnetic_order": "antiferromagnetic"}, "notes_on_the_results": {"notes": ["Every transition is moved up by 1.32 eV, which makes the least direct gap 2.70 eV, as in HSE06. The band gap in HSE06 is 2.68 eV, and without phonons nothing is absorbed between the two.", "The transition across r²SCAN+U's least direct gap is forbidden or nearly so: its Kane energy 2|p|²/m is under 0.01 eV. The first transition at that point whose mean Kane energy is 1 eV or more lies 2.66 eV higher.", "Direct absorption that is under 1 per μm, but can still matter in a thick piece, begins at the least direct gap of 2.70 eV.", "Some polarisation reaches 1 per μm at 2.76 eV, but from 2.91 to 3.12 eV none does, and only at 5.30 eV do they all. The first polarisation lies along c and the last along b, 89° apart. In between, the strongest absorption falls back to 0.20 per μm, at 2.96 eV.", "Up to 10 eV, the mean ε₂, smoothed by 0.1 eV, has 5 peaks, of which the lowest in energy and the most prominent are 1.9 at 3.5 eV, 1.5 at 4.0 eV, 5.4 at 5.3 eV and 3.7 at 6.5 eV.", "The mean index rises by 0.0733 from 656 to 486 nm, for an Abbe number of 12.8, which doesn't count, since the crystal absorbs at or near those wavelengths.", "Sunlight (AM1.5G) offers 4.2 mA/cm² above the band gap of 2.68 eV, of which a film 500 nm thick on a mirror, with no reflection at its front, absorbs 1.9. With only the radiative loss of a perfect absorber with that gap, a film's efficiency would be 4.1%.", "A weaker band lies below the main absorption, and the onset at 1 per μm may be either's.", "The remaining notes are on the crystal's structure and ground state.", "The crystal's relaxation began in space group Amm2 with 8 atoms in the primitive cell, and didn't keep that symmetry."]}, "run_times": {"this_property": ["HSE06 single point with band energies (16 atoms, 36 k-points, bands at 6 k-points, spin-polarised): 4.0 min on 16 vCPUs (Intel Xeon).", "r²SCAN+U single point with independent-particle optics (16 atoms, 144 k-points, 153 bands, k·p interpolation between the k-points, spin-polarised): 6.5 min on 16 vCPUs (Intel Xeon).", "r²SCAN+U single point with independent-particle optics (16 atoms, 144 k-points, 1 k-point for the optics, 33 empty bands, spin-polarised): 59 s on 16 vCPUs (AMD EPYC).", "Together these used 3.0 vCPU-hours."]}}